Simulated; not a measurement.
{"formula": "InVO4", "space_group": "Cmcm", "property": "point defect", "of": {"defect": "O vacancy", "site": ["O", "8f", 0, 0.248, 0.0458]}, "method": {"name": "DD-RSH-CAM supercell at one k-point, with the atoms held where r²SCAN left them after a search in PBEsol, and corrected for its size", "program": "Our DFT code for the hybrid's energies, with VASP 6.6.1 for the search and the defect's orbitals, our DFT code for the band gap and the permittivities, and pydefect 0.10.1 for the correction", "known_error": "Seven anion vacancies' levels were 0.2 eV from measured ones on average. Those checks against measurement, and any on this hybrid's levels in the notes, took its energies from VASP, and weren't repeated with our DFT code's, which are used here."}, "notes": ["The remaining notes are on the crystal's structure and ground state.", "In our tests on thirteen oxides of pentavalent V, the gap in r²SCAN was from 13% narrower than the measured one to 30% wider, and more often wider."], "caution": "Some of these results are doubtful; see the notes after them.", "values": {"host_band_gap_eV": 6.38, "stable_charges": null, "transition_levels": [{"charges": "+2/+1", "above_valence_band_eV": 3.18, "below_conduction_band_eV": 3.19}, {"charges": "+1/-1", "above_valence_band_eV": null, "below_conduction_band_eV": null}]}, "structure": {"cell": {"a": 5.745, "b": 8.523, "c": 6.645}, "sites": [["In", "4a", 0, 0, 0], ["V", "4c", 0, 0.3599, 0.25], ["O", "8f", 0, 0.248, 0.0458], ["O", "8g", 0.2431, 0.9752, 0.25]], "relaxed_in": "r²SCAN", "starting_structure": "a measured one from the Crystallography Open Database"}, "ground_state": {"method": "r²SCAN", "program": "our DFT code", "energy_above_hull_meV_per_atom": 0, "magnetic_order": "none"}, "notes_on_the_results": {"notes": ["Charges from +2 to −4 were calculated, in a supercell of 72 atoms whose images lie 9.6 Å apart. There, at one mean-value k-point, away from Γ, VASP relaxed about 21 defect structures with PBEsol, and then, with r²SCAN, the best at each charge that the defect held. A relaxation stops, often at its first step in the second functional, once it is predicted to gain under 4 meV more in the first or 8 meV in the second, and that gain is counted. One that runs out of steps may have up to 50 meV left. The size correction (after Kumagai and Oba) uses a static permittivity of 7.9 to 10.8 by axis. Of two sites it is on the one that is lowest at a charge of +2, by 0.78 eV in PBEsol. Its other charges were started only there, and on another site its levels may differ.", "VASP then ran DD-RSH-CAM on five of the defect's structures and on the perfect cell, with the atoms held. Those are the states that were stable in r²SCAN or might become so, and the hybrid hasn't tested any other charge. The valence-band top is the perfect cell's highest level, moved by r²SCAN's step from its k-point to the true top, and the gap of 6.4 eV is DD-RSH-CAM's by our DFT code. DD-RSH-CAM's share of exact exchange falls from 100% at short range to 26% at long range, which is the inverse of the crystal's electronic permittivity, and is half way between at 0.4 Å. Where a band edge is made of d levels whose shell isn't full, DD-RSH-CAM's gap can be far too wide: by 1 to 3 eV in the monoxides from MnO to NiO (Liu et al., 2020, J. Phys.: Condens. Matter 32, 015502). In our tests it is 0.7 eV too wide in TiO₂, whose shell is empty, and in LiCoO₂, whose cobalt has no moment, it is 6.5 eV where HSE06 gives 4.2. Our DFT code then ran each of VASP's DD-RSH-CAM supercells again, with its own PAW files, starting from VASP's spins, and sought no other spin. The hybrid's energies and forces, the potentials for its size corrections and the perfect cell's levels are all our DFT code's. VASP's runs give only the shapes and heights of the defect's orbitals, which decide whether a state counts, and the atoms' shares of the spin.", "At a charge of 0 it was run only without spin, between two states that have spin. So a lower state there may have been missed, and the level that skips it isn't settled.", "As the Fermi level rises through the gap, the defect's charge seems to go from +2 to +1, then −1. (+2/+1) lies 3.18 eV above the valence-band top and 3.19 eV below the conduction-band bottom. (+1/−1) isn't settled, and came out 4.41 eV above the valence-band top and 1.96 eV below the conduction-band bottom. It takes more than one electron at once (negative U), and there the charge 0 lies 0.37 eV higher.", "At a charge of +2, one O atom nearby moves 2.3 Å, into the empty site (so that the vacancy is then on that atom's site), and then has 1 V at 1.64 Å. At a charge of +1, with one unpaired electron and 83% of the atoms' spin on one V, its nearest V (at first 1.66 Å away) moves about 0.1 Å outwards. At a charge of −1, with one unpaired electron and 79% of the atoms' spin on one V, its nearest V (at first 1.66 Å away) moves by under 0.05 Å on average.", "At a charge of +2, DD-RSH-CAM leaves a force of 2.5 eV/Å, net of any in the perfect cell, on an atom, so that state might gain up to some tenths of an eV by relaxing.", "Where this defect's charge is +2, an atom has left its site, or a carrier lies some way off, so the defect has no clear centre. The size correction's point charge is then put at whichever of several places, among the defect's parts, makes the correction largest. One point charge describes so extended a defect only roughly, so that energy and its levels are less sure.", "At a charge of +2 the vacancy has moved from the site that is named to a neighbouring one, which may be of another kind. Only the nearest neighbours are listed, so longer bonds may be left out.", "At +2 the search also started with the cation that has lost its O bonded to another anion nearby. The sites were compared without such starts, which only the reported one had. Where that left a charge with several likely forms, r²SCAN relaxed each, and chose among them. A lower form that none of the starts leads to isn't ruled out."]}, "run_times": {"this_property": ["Our DFT code, r²SCAN DFPT permittivity and Born charges with their ground state (12 atoms, 60 k-points, further k-points of its own for the field's response): 8 s on 16 vCPUs (AMD EPYC).", "Our DFT code, RPA@r²SCAN dielectric matrix at one q-point with its ground state (12 atoms, 4 k-points, 679 empty bands, 150 eV screening cutoff): 9 s on 16 vCPUs (AMD EPYC).", "Our DFT code, DD-RSH-CAM single point (12 atoms, 45 k-points): 27 s on 16 vCPUs (AMD EPYC).", "Our DFT code, DD-RSH-CAM's screened stand-in single point with band energies (12 atoms, 45 k-points, bands at 1 k-point): 42 s on 16 vCPUs (AMD EPYC).", "Our DFT code, r²SCAN single point (12 atoms, 60 k-points): 9 s on 4 vCPUs (Intel Xeon Platinum 8375C).", "Our DFT code, HSE06 single point with band energies (12 atoms, 45 k-points, bands at 1 k-point): 47 s on 16 vCPUs (Intel Xeon).", "Our DFT code, r²SCAN single point with band energies (12 atoms, 180 k-points, bands at 4 k-points): 18 s on 4 vCPUs (Intel Xeon).", "Our DFT code, r²SCAN DFPT Γ-point phonons, permittivity and Born charges with their ground state (12 atoms, 60 k-points, further k-points of its own for the field's response): 28 s on 16 vCPUs (AMD EPYC).", "pydefect, finite-size charge corrections, 28 runs: 2 to 6 s each on 4 vCPUs, summing to 81 s.", "pydefect, finite-size charge corrections, 4 runs: 3 to 4 s each on 16 vCPUs, summing to 14 s.", "Our DFT code, DD-RSH-CAM single point of a supercell, 6 runs (1 k-point): from 1.9 min (71 atoms) to 11 min (71 atoms, spin-polarised) on 16 vCPUs (Intel Xeon), summing to 30 min.", "Its runs, timed or not, include those on the perfect crystal, and the semilocal search for the defect's structures."]}}